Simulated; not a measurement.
{"series": "Ions by the loss of I from CClₙBrI, in the gas", "what_changes": "the number of Cl ligands, n", "about": "These values are gathered from the members' own records, and the series may have further members that aren't given here. A pair of members is compared in the methods that have both. The methods disagree on it if two put it in opposite orders, each by more than any stated margin, and it's otherwise too close to tell if one is within that margin. Signs are counted likewise. A percentage is null where the mean size is within the margin. Agreement between methods doesn't show that they're right.", "quantities": [{"quantity": "the threshold at 0 K of dissociative attachment, with the electron on what is lost, in eV", "methods_and_checks": ["A threshold is the least energy that an electron has to bring for the parts at rest, with no barrier or resonance calculated, and a negative one means that the step gives out energy. Single points in PySCF, in a triple-zeta basis with diffuse functions (quadruple zeta for CCSD(T)), on ωB97X-D3(BJ) structures, with a shared spin–orbit shift and, unless the value is vertical, zero-point energy. A member may never have been made. Each ion has the lowest form that any start reached. Other isomers weren't searched for, and may lie lower. Thresholds of attachment aren't checked against measurements."], "members": [{"member": "e⁻ + CBrI → CBr + I⁻", "ωB97M-V": -1.01, "PBE0-D3(BJ)": -0.88, "r²SCAN-D4": -0.91, "B2GP-PLYP-D3(BJ)": -0.92, "CCSD(T)": -0.95}, {"member": "e⁻ + CClBrI → CClBr + I⁻", "ωB97M-V": -1.35, "PBE0-D3(BJ)": -1.06, "r²SCAN-D4": -1.17, "B2GP-PLYP-D3(BJ)": -1.15, "CCSD(T)": -1.36}, {"member": "e⁻ + CCl2BrI → CCl2Br + I⁻", "ωB97M-V": -1.35, "PBE0-D3(BJ)": -1.44, "r²SCAN-D4": -1.58, "B2GP-PLYP-D3(BJ)": -1.28, "CCSD(T)": -1.3}], "agreement": {"margin": 0.05, "all methods": {"on_each_member's_sign": {"agree": 3, "disagree": 0}, "on_each_pair's_order": {"agree": 2, "disagree": 1}}, "PBE0-D3(BJ) against ωB97M-V": {"on_each_member's_sign": {"agree": 3, "disagree": 0}, "on_each_pair's_order": {"agree": 2, "disagree": 0, "too_close_to_tell": 1}, "mean_difference": 0.11, "mean_absolute_difference_as_percent_of_the_mean_size": 13.7, "mean_absolute_difference_in_changes_between_members_as_percent_of_their_mean_size": 111.8}, "r²SCAN-D4 against ωB97M-V": {"on_each_member's_sign": {"agree": 3, "disagree": 0}, "on_each_pair's_order": {"agree": 2, "disagree": 0, "too_close_to_tell": 1}, "mean_difference": 0.0167, "mean_absolute_difference_as_percent_of_the_mean_size": 13.7, "mean_absolute_difference_in_changes_between_members_as_percent_of_their_mean_size": 120.6}, "B2GP-PLYP-D3(BJ) against ωB97M-V": {"on_each_member's_sign": {"agree": 3, "disagree": 0}, "on_each_pair's_order": {"agree": 2, "disagree": 0, "too_close_to_tell": 1}, "mean_difference": 0.12, "mean_absolute_difference_as_percent_of_the_mean_size": 9.7, "mean_absolute_difference_in_changes_between_members_as_percent_of_their_mean_size": 38.2}, "CCSD(T) against ωB97M-V": {"on_each_member's_sign": {"agree": 3, "disagree": 0}, "on_each_pair's_order": {"agree": 2, "disagree": 0, "too_close_to_tell": 1}, "mean_difference": 0.0333, "mean_absolute_difference_as_percent_of_the_mean_size": 3.2, "mean_absolute_difference_in_changes_between_members_as_percent_of_their_mean_size": 20.6}}}, {"quantity": "the threshold at 0 K of dissociative ionisation, in eV", "methods_and_checks": ["A threshold is the least energy that an electron has to bring for the parts at rest, with no barrier or resonance calculated, and a negative one means that the step gives out energy. Single points in PySCF, in a triple-zeta basis with diffuse functions (quadruple zeta for CCSD(T)), on ωB97X-D3(BJ) structures, with a shared spin–orbit shift and, unless the value is vertical, zero-point energy. A member may never have been made. Each ion has the lowest form that any start reached. Other isomers weren't searched for, and may lie lower. The check that follows covers only the members that are marked as within it. On 16 measured thresholds of dissociative ionisation (of halomethanes, three hydrides and three carbonyls), ωB97M-V is off by a mean of 0.25 eV (2.1%), which passes the limit of 3% that was set beforehand, as do its trends."], "members": [{"member": "e⁻ + CBrI → CBr⁺ + I + 2 e⁻", "note": "It's within the check.", "ωB97M-V": 10.6, "PBE0-D3(BJ)": 11.01, "r²SCAN-D4": 11.03, "B2GP-PLYP-D3(BJ)": 10.71, "CCSD(T)": 10.61}, {"member": "e⁻ + CClBrI → CClBr⁺ + I + 2 e⁻", "ωB97M-V": 10.55, "PBE0-D3(BJ)": 10.69, "r²SCAN-D4": 10.56, "B2GP-PLYP-D3(BJ)": 10.59, "CCSD(T)": 10.61}, {"member": "e⁻ + CCl2BrI → CCl2Br⁺ + I + 2 e⁻", "note": "It's within the check.", "ωB97M-V": 9.48, "PBE0-D3(BJ)": 9.51, "r²SCAN-D4": 9.37, "B2GP-PLYP-D3(BJ)": 9.54, "CCSD(T)": 9.62}], "agreement": {"margin": 0.05, "all methods": {"on_each_member's_sign": {"agree": 3, "disagree": 0}, "on_each_pair's_order": {"agree": 2, "disagree": 0, "too_close_to_tell": 1}}, "PBE0-D3(BJ) against ωB97M-V": {"on_each_member's_sign": {"agree": 3, "disagree": 0}, "on_each_pair's_order": {"agree": 2, "disagree": 0, "too_close_to_tell": 1}, "mean_difference": 0.193, "mean_absolute_difference_as_percent_of_the_mean_size": 1.9, "mean_absolute_difference_in_changes_between_members_as_percent_of_their_mean_size": 33.9}, "r²SCAN-D4 against ωB97M-V": {"on_each_member's_sign": {"agree": 3, "disagree": 0}, "on_each_pair's_order": {"agree": 2, "disagree": 0, "too_close_to_tell": 1}, "mean_difference": 0.11, "mean_absolute_difference_as_percent_of_the_mean_size": 1.8, "mean_absolute_difference_in_changes_between_members_as_percent_of_their_mean_size": 48.2}, "B2GP-PLYP-D3(BJ) against ωB97M-V": {"on_each_member's_sign": {"agree": 3, "disagree": 0}, "on_each_pair's_order": {"agree": 2, "disagree": 0, "too_close_to_tell": 1}, "mean_difference": 0.07, "mean_absolute_difference_as_percent_of_the_mean_size": 0.7, "mean_absolute_difference_in_changes_between_members_as_percent_of_their_mean_size": 6.3}, "CCSD(T) against ωB97M-V": {"on_each_member's_sign": {"agree": 3, "disagree": 0}, "on_each_pair's_order": {"agree": 2, "disagree": 0, "too_close_to_tell": 1}, "mean_difference": 0.07, "mean_absolute_difference_as_percent_of_the_mean_size": 0.7, "mean_absolute_difference_in_changes_between_members_as_percent_of_their_mean_size": 11.6}}}, {"quantity": "the threshold at 0 K of dissociative attachment, with the electron on what remains, in eV", "methods_and_checks": ["A threshold is the least energy that an electron has to bring for the parts at rest, with no barrier or resonance calculated, and a negative one means that the step gives out energy. Single points in PySCF, in a triple-zeta basis with diffuse functions (quadruple zeta for CCSD(T)), on ωB97X-D3(BJ) structures, with a shared spin–orbit shift and, unless the value is vertical, zero-point energy. A member may never have been made. Each ion has the lowest form that any start reached. Other isomers weren't searched for, and may lie lower. Thresholds of attachment aren't checked against measurements."], "members": [{"member": "e⁻ + CBrI → CBr⁻ + I", "ωB97M-V": 0.46, "PBE0-D3(BJ)": 0.55, "r²SCAN-D4": 0.47, "B2GP-PLYP-D3(BJ)": 0.53, "CCSD(T)": 0.53}, {"member": "e⁻ + CClBrI → CClBr⁻ + I", "ωB97M-V": -0.14, "PBE0-D3(BJ)": 0.05, "r²SCAN-D4": -0.11, "B2GP-PLYP-D3(BJ)": -0.04, "CCSD(T)": -0.16}, {"member": "e⁻ + CCl2BrI → CCl2Br⁻ + I", "ωB97M-V": -0.53, "PBE0-D3(BJ)": -0.41, "r²SCAN-D4": -0.61, "B2GP-PLYP-D3(BJ)": -0.41, "CCSD(T)": -0.55}], "agreement": {"margin": 0.05, "all methods": {"on_each_member's_sign": {"agree": 2, "disagree": 0, "too_close_to_tell": 1}, "on_each_pair's_order": {"agree": 3, "disagree": 0}}, "PBE0-D3(BJ) against ωB97M-V": {"on_each_member's_sign": {"agree": 2, "disagree": 0, "too_close_to_tell": 1}, "on_each_pair's_order": {"agree": 3, "disagree": 0}, "mean_difference": 0.133, "mean_absolute_difference_as_percent_of_the_mean_size": 35.4, "mean_absolute_difference_in_changes_between_members_as_percent_of_their_mean_size": 10.1}, "r²SCAN-D4 against ωB97M-V": {"on_each_member's_sign": {"agree": 3, "disagree": 0}, "on_each_pair's_order": {"agree": 3, "disagree": 0}, "mean_difference": -0.0133, "mean_absolute_difference_as_percent_of_the_mean_size": 10.6, "mean_absolute_difference_in_changes_between_members_as_percent_of_their_mean_size": 11.1}, "B2GP-PLYP-D3(BJ) against ωB97M-V": {"on_each_member's_sign": {"agree": 2, "disagree": 0, "too_close_to_tell": 1}, "on_each_pair's_order": {"agree": 3, "disagree": 0}, "mean_difference": 0.0967, "mean_absolute_difference_as_percent_of_the_mean_size": 25.7, "mean_absolute_difference_in_changes_between_members_as_percent_of_their_mean_size": 5.1}, "CCSD(T) against ωB97M-V": {"on_each_member's_sign": {"agree": 3, "disagree": 0}, "on_each_pair's_order": {"agree": 3, "disagree": 0}, "mean_difference": 0.01, "mean_absolute_difference_as_percent_of_the_mean_size": 9.7, "mean_absolute_difference_in_changes_between_members_as_percent_of_their_mean_size": 9.1}}}]}